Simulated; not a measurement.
{"film": "amorphous ZrSiO₄", "guest": "Mn", "charge": "+2", "method": "Plane-wave PAW DFT in our DFT code, at Γ, in fixed periodic cells with one added atom of the guest. Many starts were proposed by a learned potential, and r²SCAN found every structure here, with a cutoff of 330 eV, coarse grids and a held total spin. Energies are single points at those structures, with a free spin and the program's search for lower electronic states, in r²SCAN, r²SCAN+rVV10 and PBEsol at 570 eV, and in HSE06 and DD-PBE0 at 510 eV. (The cutoffs are smooth, and the program's warnings quote their upper ends, 10% higher.) Another method may prefer another site, spin or path than r²SCAN's. DD-PBE0 is PBE0 with 1/ε∞ of exact exchange, here 0.3. A full shell with a wide gap was tested for a magnetic state only in r²SCAN. There is no spin–orbit coupling, and no thermal or zero-point term. A cell's highest filled and lowest empty Kohn–Sham levels are given where they lie at the guest, shifted for its images, which can put them outside the gap.", "cells": "The film is modelled by 6 periodic cells, with no surface, which were chosen from 8 for a low energy, a wide gap and few dangling bonds. First the learned potential PET-MAD-S 1.6 quenched them from the melt at a median rate of about 70 K/ps, with springs to keep hot anions from pairing. r²SCAN, in an earlier build of our DFT code, then aged each by keeping whichever of over 100 local disturbances lowered it, and r²SCAN+rVV10 relaxed it to zero stress. This record uses 2 of them.", "check_against_measurements": "This film and charge haven't been checked. In the method's main check, which it missed, singly charged ions' barriers in SiO₂ and As₂Se₃ were about a quarter too low. Six looser comparisons were from 56% too low to 31% too high, and four disputed or doubtful measurements were missed by factors of 2 to 9.", "known_errors": "Cells' barriers scatter by a median 21% of their mean. A missed chain leaves a barrier too high, and a missed site too low. Searched twice as hard from another seed, 11 barriers under 2.8 eV moved by a mean of 7% (37% at worst). Higher ones are usually too high: 11 moved by a mean of 12% (39% at worst), mostly downwards. The RPA, at r²SCAN's structures, differed from 113 full shells' barriers by a mean of 4%, and VASP's r²SCAN from 14 barriers by 1%. In cells four times as large, 9 barriers at charge +1 moved by a mean of 1.4%, and 3 other saddles weren't found again. Real films have rarer and deeper traps, and other defects, than a few small cells do.", "film_alone": {"atoms_in_a_cell": {"O": 72, "Si": 18, "Zr": 18}, "density_g_per_cm3": 3.84, "r²SCAN_permittivity_at_Γ_as_a_median_of_three_cells": {"static": 10.43, "optical": 3.29}, "gap_at_Γ_eV": {"r²SCAN": 4.34, "r²SCAN+rVV10": 4.32, "PBEsol": 3.81, "HSE06": 5.51, "DD-PBE0": 6.78}}, "definitions": "A cell's barrier is the highest top on the lowest chain of hops found that takes the guest from its lowest site to a site at least 10 Å away, and counts from the lowest site. The search, in r²SCAN, pulled the guest from the low sites in many directions, ran elastic bands between some of them, converged the saddles that mattered, and relaxed to both sides of each. The other methods were run only at the first site and r²SCAN's one or two highest tops, so they can miss their own highest. It's that atom's own barrier, with no field and no other defect. The charge is the whole cell's, and the barrier has no correction for its images. The film's strain energy is that of its atoms as they stand, with the guest taken away, over the untouched film. Its lasting change compares the last site with the first, each emptied and relaxed. Two of the film's atoms count as bonded up to 0.33 Å over their covalent radii's sum, unless both are Si, Ge, B or P and they share two or more N, O or C neighbours. A bond is listed as broken or made only if their distance also changes by over 0.5 Å, and a metal's contacts with metals, Si or Ge aren't listed.", "this_charge's_mean_energy_over_the_stablest_at_mid-gap_eV": {"r²SCAN": 0.0, "HSE06": 0.0}, "mean_barrier_eV": {"r²SCAN": 2.16, "r²SCAN+rVV10": 2.15, "PBEsol": 2.01, "HSE06": 2.19, "DD-PBE0": 2.22}, "methods_spread_percent_of_r²SCAN's": 10, "methods_agree_on_the_cells'_order": true, "rates": {"about": "log₁₀ of the rate a second of such a move, from each method's mean barrier, with an assumed prefactor of 10¹³ a second, no field, and the film and the charge unchanged. An error of 0.2 eV is 1.5 powers of ten at 400 °C.", "100 °C": {"r²SCAN": -16.2, "r²SCAN+rVV10": -16.0, "PBEsol": -14.1, "HSE06": -16.6, "DD-PBE0": -17.0, "r²SCAN's_slowest_and_fastest_cells": [-19.1, -13.3]}, "400 °C": {"r²SCAN": -3.2, "r²SCAN+rVV10": -3.1, "PBEsol": -2.0, "HSE06": -3.4, "DD-PBE0": -3.6, "r²SCAN's_slowest_and_fastest_cells": [-4.8, -1.6]}}, "by_cell": {"cell 1": {"search": "14 paths that a learned potential proposed, 1220 pulls and 26 bands met 273 sites and 115 converged saddles, in 41,050 force calls, of which the last 7,324 gained little or nothing. It had gone on from a lower site that was found after it first ended.", "barrier_eV": {"r²SCAN": 2.38, "r²SCAN+rVV10": 2.39, "PBEsol": 2.39, "HSE06": 2.38, "DD-PBE0": 2.4}, "r²SCAN": {"lowest_site": {"film's_bonds_changed": {"broken": {"Zr–O": 11, "Si–O": 1}, "made": {"Si–O": 3, "Zr–O": 12}}, "neighbours_Å": "O 2.00, O 2.07, O 2.10, O 2.13, O 2.44", "guest's_Bader_charge_e": 1.53, "cell's_moment_μB": 5.0, "guest's_Hirshfeld_moment_μB": 4.53, "highest_filled_level": {"over_the_film's_valence_edge_eV": 1.17, "share_on_the_guest": 0.65}, "film's_strain_energy_eV": 2.1, "atoms_within_3.6_Å_of_the_guest_xyz": "O 0.81 0.58 1.74; O 1.31 -0.26 -1.58; O -0.82 1.48 -1.25; O -0.29 -1.96 0.79; O -1.87 -1.13 -1.09; Si -1.77 -2.18 0.19; Si 2.97 -0.31 -0.86; O 2.57 -1.74 -0.02; O 2.92 1.10 -0.06; Zr 0.33 1.17 -2.94; Si 1.25 -0.39 2.99; Si -1.64 2.77 -0.63; O -2.79 2.22 0.39; O 0.41 -3.03 -1.89; Zr 2.53 1.97 1.63"}, "highest_top": {"distance_from_the_lowest_site_Å": 7.6, "film's_bonds_changed_since_then": {"broken": {"Si–O": 1}}, "neighbours_Å": "O 2.00, O 2.06, O 2.09, O 2.37, O 2.59", "guest's_Bader_charge_e": 1.51, "cell's_moment_μB": 5.0, "guest's_Hirshfeld_moment_μB": 4.56, "highest_filled_level": {"over_the_film's_valence_edge_eV": 0.06, "share_on_the_guest": 0.6}, "lowest_empty_level": {"over_the_film's_valence_edge_eV": 3.59, "share_on_the_guest": 0.72}, "film's_strain_energy_eV": 2.33, "atoms_within_3.6_Å_of_the_guest_xyz": "O 0.55 -1.71 0.88; O 0.17 0.40 -2.01; O -1.54 -0.33 1.38; O -0.82 2.16 -0.49; Si 0.42 2.00 -1.53; O 1.76 1.78 -0.70; Si -0.77 -1.75 1.86; O 2.31 -0.91 -1.35; Si 1.56 -0.31 -2.66; Si -2.98 0.48 1.10; O -3.34 0.11 -0.40; Zr 2.35 -2.61 -0.05; O -2.62 2.09 1.32; Si -1.67 3.15 0.52"}, "hops": [{"top_eV": 1.14, "top_is": "the highest point of a pull or a band, as no saddle converged", "neighbours_at_the_top_Å": "O 1.98, O 1.99, O 2.12, O 2.30, O 2.61", "next_site_eV": 0.23, "neighbours_there_Å": "O 1.99, O 2.08, O 2.09, O 2.16, O 2.45", "guest_moves_Å": 0.3, "film's_largest_move_Å": 0.6}, {"top_eV": 1.16, "neighbours_at_the_top_Å": "O 1.93, O 2.12, O 2.19", "next_site_eV": 1.0, "neighbours_there_Å": "O 2.03, O 2.25, O 2.34, O 2.36, O 2.48, O 2.51", "guest_moves_Å": 2.7, "film's_largest_move_Å": 0.5}, {"top_eV": 2.01, "neighbours_at_the_top_Å": "O 2.01, O 2.04, O 2.07, O 2.16", "next_site_eV": 0.94, "neighbours_there_Å": "O 2.07, O 2.12, O 2.16, O 2.44", "guest_moves_Å": 5.6, "film's_largest_move_Å": 0.9, "lesser_sites_passed": 1}, {"top_eV": 2.38, "neighbours_at_the_top_Å": "O 2.00, O 2.06, O 2.09, O 2.37, O 2.59", "next_site_eV": 1.15, "neighbours_there_Å": "O 1.99, O 2.02, O 2.25, O 2.29", "guest_moves_Å": 5.5, "film's_largest_move_Å": 0.8, "lesser_sites_passed": 2}, {"top_eV": 1.76, "neighbours_at_the_top_Å": "O 1.94, O 2.15, O 2.18, O 2.47, O 2.57", "next_site_eV": 1.19, "neighbours_there_Å": "O 1.97, O 2.07, O 2.21, O 2.30, O 2.36, O 2.63", "guest_moves_Å": 2.6, "film's_largest_move_Å": 0.4}], "film's_bonds_changed_at_the_end": {"broken": {"Si–O": 1, "Zr–O": 1}}, "lasting_change_in_the_film_eV": -0.04}}, "cell 2": {"search": "370 pulls and 9 bands met 83 sites and 26 converged saddles, in 9,931 force calls, of which the last 4,021 gained little or nothing.", "barrier_eV": {"r²SCAN": 1.95, "r²SCAN+rVV10": 1.91, "PBEsol": 1.63, "HSE06": 2.0, "DD-PBE0": 2.04}, "r²SCAN": {"lowest_site": {"film's_bonds_changed": "none", "neighbours_Å": "O 1.89, O 2.16, O 2.17, O 2.25", "guest's_Bader_charge_e": 1.53, "cell's_moment_μB": 5.0, "guest's_Hirshfeld_moment_μB": 4.59, "highest_filled_level": {"over_the_film's_valence_edge_eV": 0.26, "share_on_the_guest": 0.6}, "film's_strain_energy_eV": 1.93, "atoms_within_3.6_Å_of_the_guest_xyz": "O -0.17 0.35 1.85; O 1.46 -0.21 -1.58; O 1.10 1.86 -0.09; O -0.83 -1.27 -1.66; Si 0.23 -0.40 -2.58; O 2.71 0.07 1.20; Zr 2.98 0.96 -0.74; O -0.51 0.89 -3.14; Si 1.14 3.10 0.91; Zr 1.37 0.62 3.14; O -2.04 -1.64 2.35; O -2.50 1.76 1.81"}, "highest_top": {"distance_from_the_lowest_site_Å": 7.2, "film's_bonds_changed_since_then": {"broken": {"Zr–O": 2, "Si–O": 1}, "made": {"Zr–O": 2, "Si–O": 1}}, "neighbours_Å": "O 1.95, O 2.06, O 2.16, O 2.40, O 2.53", "guest's_Bader_charge_e": 1.49, "cell's_moment_μB": 5.0, "guest's_Hirshfeld_moment_μB": 4.52, "highest_filled_level": {"over_the_film's_valence_edge_eV": -0.34, "share_on_the_guest": 0.48}, "lowest_empty_level": {"over_the_film's_valence_edge_eV": 3.0, "share_on_the_guest": 0.47}, "film's_strain_energy_eV": 2.24, "atoms_within_3.6_Å_of_the_guest_xyz": "O -1.25 -1.12 -0.99; O 1.34 0.16 1.55; O -0.45 1.56 -1.42; O -0.14 2.11 1.13; O 1.86 1.65 -0.47; Si 1.46 1.78 1.14; Si 1.11 1.85 -1.98; Si -1.49 -2.57 -0.31; Zr -2.66 0.45 -1.42; O -1.46 -2.37 1.31; O -2.50 2.00 0.18; O 0.88 -1.79 -2.55; Si 1.99 -1.17 2.30; O 2.32 -2.11 0.97; O -3.24 -0.37 0.51; O -1.75 0.49 2.89; O -0.09 -3.44 -0.43; O 1.39 0.76 -3.13"}, "hops": [{"top_eV": 1.34, "neighbours_at_the_top_Å": "O 1.96, O 2.02, O 2.25", "next_site_eV": 0.64, "neighbours_there_Å": "O 2.05, O 2.20, O 2.21, O 2.22", "guest_moves_Å": 3.5, "film's_largest_move_Å": 1.1, "lesser_sites_passed": 10}, {"top_eV": 0.97, "neighbours_at_the_top_Å": "O 1.92, O 1.95", "next_site_eV": 0.07, "neighbours_there_Å": "O 1.96, O 2.01, O 2.05", "guest_moves_Å": 2.2, "film's_largest_move_Å": 0.5}, {"top_eV": 1.09, "neighbours_at_the_top_Å": "O 1.92, O 2.02", "next_site_eV": 0.52, "neighbours_there_Å": "O 1.96, O 2.03, O 2.15, O 2.16", "guest_moves_Å": 2.4, "film's_largest_move_Å": 0.5}, {"top_eV": 1.65, "neighbours_at_the_top_Å": "O 1.95, O 2.12, O 2.16, O 2.31, O 2.40", "next_site_eV": 0.91, "neighbours_there_Å": "O 2.05, O 2.10, O 2.17, O 2.20, O 2.38, O 2.63", "guest_moves_Å": 4.0, "film's_largest_move_Å": 0.4, "lesser_sites_passed": 1}, {"top_eV": 1.24, "top_is": "the highest point of a pull or a band, as no saddle converged", "neighbours_at_the_top_Å": "O 1.99, O 2.19, O 2.35, O 2.37, O 2.48", "next_site_eV": 0.84, "neighbours_there_Å": "O 2.02, O 2.12, O 2.26, O 2.33, O 2.36", "guest_moves_Å": 1.3, "film's_largest_move_Å": 0.6}, {"top_eV": 1.95, "neighbours_at_the_top_Å": "O 1.95, O 2.06, O 2.16, O 2.40, O 2.53", "next_site_eV": 0.48, "neighbours_there_Å": "O 2.21, O 2.22, O 2.27, O 2.35, O 2.52", "guest_moves_Å": 5.2, "film's_largest_move_Å": 0.9, "lesser_sites_passed": 1}], "film's_bonds_changed_at_the_end": {"made": {"Si–O": 1}}, "lasting_change_in_the_film_eV": 0.14}}}, "run_times": ["further relaxations at one charge, in r²SCAN at the searches' cutoff, in our DFT code, 2 runs (109 atoms): 137 to 158 s each on one H100.", "a stretch of the search for hops, in r²SCAN at the searches' cutoff, in our DFT code, 7 runs (109 atoms): 607 to 4,216 s each on one H100.", "searches for saddles and their ends with a learned potential, and not DFT, 4 runs (109 atoms): 265 to 426 s each on one shared H100.", "saddles from proposed paths, in r²SCAN at the searches' cutoff, in our DFT code, 2 runs (109 atoms): 179 to 201 s each on one H100.", "bands that could complete a lower chain, in r²SCAN at the searches' cutoff, in our DFT code (109 atoms): 42 s on one H100.", "relaxations of the film with the guest taken out, in r²SCAN at the searches' cutoff, in our DFT code, 3 runs (108 atoms): 193 to 278 s each on 4 vCPUs (AMD EPYC 9755).", "single points in r²SCAN, with the search for lower states, in our DFT code, 9 runs (108 to 109 atoms): 98 to 678 s each on 8 vCPUs (AMD EPYC 9755).", "single points in r²SCAN, then r²SCAN+rVV10, then PBEsol, with the search for lower states, in our DFT code, 4 runs (109 atoms): 257 to 374 s each on 8 vCPUs (AMD EPYC 9755).", "single points in HSE06, then DD-PBE0, with the search for lower states, in our DFT code, 4 runs (109 atoms): 28 to 37 s each on one H100."]}